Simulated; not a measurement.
{"formula": "Y4Rh12Si", "space_group": "Im-3m", "property": "relaxed structure and formation energy", "method": {"name": "r²SCAN", "program": "dft", "known_error": "On alloys and other crystals with few anions or none in our tests, it missed measured formation enthalpies by 0.05 eV per atom and volumes by 1.5% on average. Its competing phases and elements may have used any of our builds. Put on one zero, their energies agreed within 0.13 meV per atom in nine of ten, but about one magnetic run in fifty ended in another state."}, "notes": ["A learned potential took the relaxation's first steps, and DFT finished it. No distortion of lower symmetry was looked for, except any that an order of spins or orbitals brings, so the crystal may be unstable against one.", "The hull is built from a list of measured and predicted phases of these elements, in the same method. Most of those were relaxed by a learned potential and then loosely by DFT, which in a few left the potential's cell as it was.", "In our tests the cohesive energies of 22 transition metals missed by 0.4 eV per atom on average, and a compound carries its elements' errors in proportion.", "The states at the Fermi level are averaged over about 0.1 eV.", "A label such as Rh1 counts that element's sites, in the structure's order.", "The formation energy is relative to hcp Y (ferromagnetic in r²SCAN, unlike the real metal; the moments lower that metal by about 40 meV per Y atom), fcc Rh and diamond Si.", "Our list of phases has no other structure of this formula, so none was compared."], "values": {"formation_energy_eV_per_atom": -0.665, "energy_above_hull_meV_per_atom": 34, "cohesive_energy_eV_per_atom": 5.75, "band_gap_eV": 0.0, "states_at_fermi_level_per_eV_per_atom": 1.0, "unenhanced_sommerfeld_coefficient_mJ_per_K2_per_mol_of_atoms": 2.37, "density_g_per_cm3": 9.73, "volume_Å3_per_atom": 16.25, "magnetic_order": "none", "dimensions_of_bonding": 3, "is_polar": false, "nearest_neighbours_Å": {"Rh–Si": 2.3, "Rh–Rh": 2.73, "Y–Rh": 2.9}, "neighbours": {"Y": "12 Rh (6 at 2.90 and 6 at 2.91 Å) [cuboctahedron]", "Rh1": "8 Rh (4 at 2.73 and 4 at 2.90 Å) and 4 Y at 2.90 Å [cuboctahedron]", "Rh2": "1 Si at 2.30 Å, 4 Rh at 2.73 Å and 4 Y at 2.91 Å", "Si": "6 Rh at 2.30 Å [octahedron]"}, "shortest_distances_of_other_pairs_Å": {"Y–Si": 3.55}, "lowest_mixture_of_other_formulas": [{"formula": "Y2Rh6Si", "space_group": "Fm-3m", "share_of_atoms": 0.529, "formation_energy_eV_per_atom": -0.788, "structure_is_by_analogy": true}, {"formula": "YRh3", "space_group": "P6_3/mmc", "share_of_atoms": 0.471, "formation_energy_eV_per_atom": -0.598, "structure_is_from": "the Materials Project"}], "energy_above_that_mixture_meV_per_atom": 34}, "structure": {"cell": {"a": 8.206}, "sites": [["Y", "8c", 0.25, 0.25, 0.25], ["Rh", "12d", 0.25, 0, 0.5], ["Rh", "12e", 0.2805, 0, 0], ["Si", "2a", 0, 0, 0]], "relaxed_in": "r²SCAN", "before_relaxation": {"source": "a guess, made by putting other elements into another crystal's structure, and relaxing or resizing it with learned potentials", "space_group": "Im-3m", "cell": {"a": 8.219}, "sites": [["Y", "8c", 0.25, 0.25, 0.25], ["Rh", "12d", 0.25, 0, 0.5], ["Rh", "12e", 0.2832, 0, 0], ["Si", "2a", 0, 0, 0]]}}, "notes_on_the_results": {"notes": ["The relaxed crystal is itself among the listed phases, one built by analogy with a form of Ce₄Rh₁₂Si.", "No lower state came from starting with parallel or opposed spins."]}, "run_times": {"relaxation_and_ground_state": ["The learned potential PET-MAD, first guess at the structure, which DFT may not use (17 atoms): 11 s on 4 vCPUs (AMD EPYC).", "r²SCAN single point, 13 runs (17 atoms): from 8 s (108 k-points, light settings) to 36 s (5×5×5 k-mesh, spin-polarised, light settings) on 4 vCPUs (Intel Xeon), summing to 4.2 min.", "r²SCAN single point, 5 runs: from 9 s to 34 s (both of those: 17 atoms, 5×5×5 k-mesh, spin-polarised, light settings) on 16 vCPUs (Intel Xeon), summing to 90 s.", "r²SCAN relaxation (17 atoms, 6×6×6 k-mesh, 5 steps): 6 s on 16 vCPUs (Intel Xeon).", "r²SCAN single point with band energies (17 atoms, 6×6×6 k-mesh, bands at 50 k-points): 9 s on 16 vCPUs (Intel Xeon).", "Together these used 45 vCPU-minutes."]}}